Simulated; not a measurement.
{"formula": "Cs3MnF5", "space_group": "I4/mcm", "property": "band gap", "method": {"name": "HSE06, without phonons or spin–orbit coupling", "program": "dft"}, "notes": ["Excitations within a partly filled d shell can absorb light far below this gap.", "Coordinates of k are in the reciprocal axes of the conventional cell.", "The remaining notes are on the crystal's structure and ground state.", "r²SCAN+U can choose the wrong magnetic order, or give one to a crystal that really has none."], "caution": "The crystal's structure or ground state is in some doubt; see the notes after the results.", "values": {"band_gap_eV": 5.34, "gap_type": "indirect", "valence_top_at": "zone-boundary point k = (0, 0, 1)", "conduction_bottom_at": "Γ", "least_direct_gap_eV": 5.37, "least_direct_gap_at": "Γ", "sizes_of_the_largest_moments_within_atomic_spheres_μB": {"Mn": 4.04}}, "structure": {"cell": {"a": 7.955, "c": 12.97}, "sites": [["Cs", "4a", 0, 0, 0.25], ["Cs", "8h", 0.1751, 0.6751, 0], ["Mn", "4b", 0, 0.5, 0.25], ["F", "4c", 0, 0, 0], ["F", "16l", 0.1393, 0.6393, 0.343]], "relaxed_in": "r²SCAN+U (U = 1.7 eV on Mn)", "starting_structure": "a calculated one from the Alexandria database"}, "ground_state": {"method": "r²SCAN+U", "program": "dft", "energy_above_hull_meV_per_atom": 63, "band_gap_eV": 4.35, "magnetic_order": "antiferromagnetic", "kind_of_order_is_decided_in_this_method": false}, "notes_on_the_results": {"notes": ["The remaining notes are on the crystal's structure and ground state.", "The magnetic order is undecided, since the lowest states are too close to rank with confidence.", "The gap depends on the order: in r²SCAN+U and on the same k-points, another state, with a net moment of 5.0 μB per formula unit, has a gap that is 0.22 eV narrower."], "on_the_method": {"known_error": "We have no test on such salts of divalent manganese, and in our tests on ten ionic halides without moments, to which it gave 4 to 6 eV, HSE06 was 1.1 to 2.6 eV narrower than the measured band gap."}}, "run_times": {"this_property": ["HSE06 single point with band energies (18 atoms, 16 k-points, bands at 3 k-points, spin-polarised): 85 s on 16 vCPUs (Intel Xeon)."]}}